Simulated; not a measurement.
{"formula": "SrZn2Bi2", "space_group": "I4/mmm", "property": "Bader charges", "method": {"name": "r²SCAN+rVV10, with Bader's analysis of the density", "program": "our DFT code", "known_error": "In our tests on over 100 crystals, our DFT code's and VASP's mean charges of an element differed by 0.01 e in the median, and by about 0.3 e at most, in perchlorates, where our DFT code's match a calculation with all the electrons."}, "notes": ["A Bader charge is not an oxidation state: in a salt it's usually smaller, and in an alloy it also counts how the atoms share the space.", "Our own script averages the atoms' charges, and gives any maximum of the density on a bond between two like atoms of a non-metal or metalloid to those atoms.", "Electrons between the atoms, as in an electride, count as an atom's unless the density has a maximum there.", "The values leave out spin–orbit coupling."], "caution": "The crystal's structure or ground state is in some doubt; see the notes after the results.", "structure": {"cell": {"a": 5.006, "c": 10.718}, "sites": [["Sr", "2a", 0, 0, 0], ["Zn", "4e", 0, 0, 0.3892], ["Bi", "4d", 0, 0.5, 0.25]], "relaxed_in": "r²SCAN+rVV10", "starting_structure": "a calculated one from the Alexandria database"}, "values": {"mean_charges_e": {"Sr": 1.43, "Zn": -0.08, "Bi": -0.63}, "mean_basin_volumes_Å3": {"Sr": 21.8, "Zn": 20.8, "Bi": 35.5}}, "ground_state": {"method": "r²SCAN+rVV10", "program": "our DFT code", "energy_above_hull_meV_per_atom": 117, "magnetic_order": "none"}, "notes_on_the_results": {"notes": ["The remaining notes are on the crystal's structure and ground state.", "Another structure of this formula, one built by analogy with a form of SrZn₂Sb₂, in space group P-3m1, lies 60 meV per atom below the crystal."]}, "run_times": {"this_property": ["Our DFT code, r²SCAN+rVV10 single point with Bader charges (5 atoms, 800 k-points): 18 s on 4 vCPUs (Intel Xeon)."]}}